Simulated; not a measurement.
{"formula": "Ba2TiSi2O8", "space_group": "P4bm", "property": "point defect", "of": {"defect": "K on Ba's site"}, "method": {"name": "DD-RSH-CAM supercell at one k-point, with the atoms held where r²SCAN left them after a search in PBEsol, and corrected for its size", "program": "VASP 6.6.1, with our DFT code for the band gap and the permittivities, and pydefect 0.10.1 for the correction", "known_error": "Four deep acceptors' levels were 0.4 to 1.2 eV deeper than measured."}, "notes": ["Charges from +1 to −1 were calculated, in a supercell of 52 atoms whose images lie 10.0 Å apart. There, at one mean-value k-point, away from Γ, VASP relaxed ten defect structures with PBEsol, and then, with r²SCAN, the best at each charge that the defect held. A relaxation stops, often at its first step in the second functional, once it is predicted to gain under 4 meV more in the first or 8 meV in the second, and that gain is counted. One that runs out of steps may have up to 50 meV left. The size correction (after Kumagai and Oba) uses a static permittivity of 8.1 to 16.4 by axis.", "VASP then ran DD-RSH-CAM on three of the defect's structures and on the perfect cell, with the atoms held. Those are the states that were stable in r²SCAN or might become so, and the hybrid hasn't tested any other charge. The valence-band top is the perfect cell's highest level, moved by r²SCAN's step from its k-point to the true top, and the gap of 8.4 eV is DD-RSH-CAM's by our DFT code. DD-RSH-CAM's share of exact exchange falls from 100% at short range to 32% at long range, which is the inverse of the crystal's electronic permittivity, and is half way between at 0.3 Å. Where a band edge is made of d levels whose shell isn't full, DD-RSH-CAM's gap can be far too wide: by 1 to 3 eV in the monoxides from MnO to NiO (Liu et al., 2020, J. Phys.: Condens. Matter 32, 015502). In our tests it is 0.7 eV too wide in TiO₂, whose shell is empty, and in LiCoO₂, whose cobalt has no moment, it is 6.5 eV where HSE06 gives 4.2.", "This K has no valence electron left to give once the defect's charge is −1, so at +1 the further holes are on the host's atoms. Only the nearest neighbours are listed, so longer bonds may be left out.", "The remaining notes are on the crystal's structure and ground state.", "In a wide-gap oxide of Ti, V, Nb, Ta, Mo or W, the gap in r²SCAN is typically 0 to 15% below the measured edge of absorption, by our tests."], "caution": "Some of these results are doubtful; see the notes after them.", "values": {"host_band_gap_eV": 8.4, "stable_charges": [1, 0, -1], "further_charges_may_be_stable": true, "transition_levels": [{"charges": "+1/0", "above_valence_band_eV": 0.33, "below_conduction_band_eV": 8.07}, {"charges": "0/-1", "above_valence_band_eV": 2.26, "below_conduction_band_eV": 6.14}]}, "structure": {"cell": {"a": 8.552, "c": 5.214}, "sites": [["Ba", "4c", 0.1731, 0.6731, 0], ["Ti", "2a", 0, 0, 0.4596], ["Si", "4c", 0.3719, 0.8719, 0.4831], ["O", "2a", 0, 0, 0.7833], ["O", "2b", 0.5, 0, 0.3673], ["O", "4c", 0.3736, 0.8736, 0.7884], ["O", "8d", 0.0772, 0.2073, 0.3518]], "relaxed_in": "r²SCAN", "starting_structure": "a measured one from the Crystallography Open Database"}, "ground_state": {"method": "r²SCAN", "program": "our DFT code", "energy_above_hull_meV_per_atom": 0, "magnetic_order": "none"}, "notes_on_the_results": {"notes": ["As the Fermi level rises through the gap, the defect's charge goes from +1 to 0, then −1. (+1/0) lies 0.33 eV above the valence-band top and 8.07 eV below the conduction-band bottom. (0/−1) lies 2.26 eV above the valence-band top and 6.14 eV below the conduction-band bottom.", "Counting from the valence-band top, the study from r²SCAN's energies, in HSE06's gap of 5.8 eV, has (0/−1) at 1.44 eV. That puts (0/−1) 4.41 eV below HSE06's conduction-band bottom. That study's energy at a charge of 0 isn't plain r²SCAN's, whose self-interaction tends to spread a carrier. The trapped hole's energy is taken from its orbital, as calculated in the same structure without that carrier.", "At a charge of −1, it has 8 O at 2.72 to 3.08 Å, where Ba had 8 O at 2.66 to 3.00 Å. At a charge of 0, with one unpaired electron and 94% of the atoms' spin on two O, it has 8 O at 2.79 to 3.07 Å, where Ba had 8 O at 2.66 to 3.00 Å. At a charge of +1, it has 9 O at 2.77 to 3.10 Å, where Ba had 8 O at 2.66 to 3.00 Å, and one O atom has moved 1.2 Å towards the defect's site.", "At a charge of +1, DD-RSH-CAM leaves a force of 2.5 eV/Å, net of any in the perfect cell, on an atom, so that state might gain up to some tenths of an eV by relaxing. With self-interaction taken out, the study in r²SCAN traps a hole 1.44 eV from the valence-band top, at a charge of 0. Methods can differ by half an eV or more on such a carrier, even on one structure.", "No starting structure put a second hole into the first one's distortion, so a state with two may lie lower than any here, which would deepen its level or add one.", "In the study in r²SCAN, the last hole at a charge of +1 is bound hardly more deeply, if at all, than one that traps itself in the perfect crystal, which gains 0.80 eV with its self-interaction avoided. So it may belong or pass to the host, and that charge may not be stable."]}, "run_times": {"this_property": ["Our DFT code, r²SCAN DFPT permittivity and Born charges with their ground state (26 atoms, 24 k-points, further k-points of its own for the field's response): 20 s on 16 vCPUs (AMD EPYC).", "Our DFT code, RPA@r²SCAN dielectric matrix at one q-point with its ground state (26 atoms, 2 k-points, 1,591 empty bands, 150 eV screening cutoff): 42 s on 16 vCPUs (AMD EPYC).", "Our DFT code, DD-RSH-CAM single point (26 atoms, 16 k-points): 67 s on 16 vCPUs (AMD EPYC).", "Our DFT code, DD-RSH-CAM's screened stand-in single point with band energies (26 atoms, 16 k-points, bands at 5 k-points): 2.4 min on 16 vCPUs (AMD EPYC).", "Our DFT code, r²SCAN single point (26 atoms, 24 k-points): 9 s on 4 vCPUs (Intel Xeon 6975P-C).", "Our DFT code, HSE06 single point with band energies (26 atoms, 16 k-points, bands at 5 k-points): 2.0 min on 16 vCPUs (AMD EPYC).", "Our DFT code, r²SCAN single point with band energies (26 atoms, 54 k-points, bands at 4 k-points): 25 s on 4 vCPUs (Intel Xeon 6975P-C).", "Our DFT code, r²SCAN DFPT Γ-point phonons, permittivity and Born charges with their ground state (26 atoms, 24 k-points, further k-points of its own for the field's response): 98 s on 16 vCPUs (AMD EPYC).", "pydefect, finite-size charge corrections, 21 runs: 1 to 3 s each on 4 vCPUs (AMD EPYC), summing to 46 s.", "Its runs, timed or not, include those on the perfect crystal, and the semilocal search for the defect's structures."]}}